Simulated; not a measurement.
{"formula": "Ag2Mo2O7", "space_group": "P-1", "property": "relaxed structure and ground state", "method": {"name": "r²SCAN", "program": "dft", "in_general": "The crystal is relaxed with density functional theory in a plane-wave PAW code, using r²SCAN, a meta-GGA functional, with spin. DFT starts from a learned potential's guess (PET-MAD or PET-OMat) where that lies near the starting structure, and from the starting structure too where the guess goes far. A few collinear magnetic orders are tried wherever a moment survives, and the relaxation keeps the starting symmetry unless such an order lowers it. All this is at 0 K, for perfectly ordered crystals, without zero-point energy, spin–orbit coupling, a Hubbard U or long-range dispersion forces."}, "structure": {"cell": {"a": 6.07, "b": 7.523, "c": 7.672, "alpha": 111.51, "beta": 92.5, "gamma": 113.14}, "sites": [["Ag", "2i", 0.2061, 0.2135, 0.2255], ["Ag", "2i", 0.2266, 0.7286, 0.5428], ["Mo", "2i", 0.2408, 0.7295, 0.0433], ["Mo", "2i", 0.3293, 0.3247, 0.7472], ["O", "2i", 0.075, 0.3789, 0.8928], ["O", "2i", 0.1388, 0.7502, 0.8383], ["O", "2i", 0.1669, 0.0537, 0.6667], ["O", "2i", 0.2501, 0.3902, 0.5647], ["O", "2i", 0.3571, 0.6409, 0.2682], ["O", "2i", 0.374, 0.9904, 0.2174], ["O", "2i", 0.4955, 0.3347, 0.0329]], "relaxed_in": "r²SCAN", "starting_structure": "a measured one from the Crystallography Open Database", "before_relaxation": {"space_group": "P-1", "cell": {"a": 6.095, "b": 7.501, "c": 7.681, "alpha": 110.4, "beta": 93.3, "gamma": 113.5}, "sites": [["Ag", "2i", 0.2155, 0.2216, 0.2331], ["Ag", "2i", 0.2273, 0.7375, 0.5378], ["Mo", "2i", 0.2421, 0.7284, 0.0444], ["Mo", "2i", 0.3292, 0.3298, 0.7517], ["O", "2i", 0.0767, 0.3845, 0.8954], ["O", "2i", 0.1474, 0.7607, 0.8422], ["O", "2i", 0.1593, 0.0566, 0.6684], ["O", "2i", 0.2477, 0.4015, 0.5714], ["O", "2i", 0.3591, 0.6328, 0.2653], ["O", "2i", 0.3736, 0.9849, 0.2223], ["O", "2i", 0.4912, 0.3297, 0.03]]}}, "values": {"volume_Å3_per_atom": 13.29, "density_g_per_cm3": 5.9, "formation_energy_eV_per_atom": -1.598, "cohesive_energy_eV_per_atom": 4.95, "band_gap_eV": 2.03, "least_direct_gap_eV": 2.07, "magnetic_order": "none"}, "measured": ["Measured at an unlisted temperature: a = 6.095 Å, b = 7.501 Å, c = 7.681 Å, α = 110.40°, β = 93.30° and γ = 113.50° (Journal of the Chemical Society. Dalton Transactions, Inorganic Chemistry, page 1316, 1976; COD 4027813). The relaxed volume is 0.5% smaller. In the measured cell, the relaxed fractional coordinates put every atom within 0.09 Å of its measured place."], "notes_on_the_results": {"notes": ["Relaxed Ag₂Mo₂O₇: space group P-1, 22 atoms in the primitive cell, 13.29 Å³ per atom, 5.90 g/cm³", "Neighbours: Ag1 has 6 O (4 at 2.27 to 2.46 and 2 at 2.77 to 2.86 Å) [1 more O at 3.26 Å]. Ag2 has 6 O at 2.24 to 2.67 Å. Mo1 has 6 O (4 at 1.74 to 1.93 and 2 at 2.21 to 2.24 Å) [MoO₆ octahedron, uneven bonds, angles 73 to 106°]. Mo2 has 6 O at 1.72 to 2.34 Å [MoO₆ octahedron, uneven bonds, angles 72 to 107°]. O1 has 3 Mo (1 at 1.93, 1 at 2.03 and 1 at 2.21 Å). O2 has 1 Mo at 1.75 Å and 2 Ag at 2.27 and 2.31 Å. O3 and O6 have 1 Mo at 1.72 to 1.74 Å and 2 Ag (1 at 2.27 to 2.46 and 1 at 2.54 to 2.77 Å). O4 has 1 Mo at 1.75 Å and 3 Ag (1 at 2.39, 1 at 2.66 and 1 at 2.67 Å). O5 has 2 Mo at 1.83 and 2.24 Å and 2 Ag at 2.24 and 2.86 Å. O7 has 3 Mo (1 at 1.90, 1 at 2.25 and 1 at 2.34 Å) and 1 Ag at 2.46 Å. The shortest Mo–Mo distance is 3.24 Å, Ag–Ag 3.25 Å and Ag–Mo 3.43 Å.", "DFT ends in this structure both from the starting structure and from a learned potential's guess.", "Formation energy: −1.598 eV per atom, from fcc Ag (space group Fm-3m), bcc Mo (space group Im-3m) and O₂ molecules.", "Magnetism: no moments survive from a start with parallel spins.", "Band gap (r²SCAN): 2.03 eV, indirect, from the zone-boundary point k = (0.5, 0, −0.5) to a point near k = (−0.43, 0.28, 0.46). The least direct gap is 2.07 eV, at the zone-boundary point k = (0.5, 0, −0.5). Here k is in the reciprocal axes of the conventional cell."]}, "run_times": {"this_calculation": ["The learned potential PET-MAD, first guess at the structure, which DFT may not use (22 atoms): 15 s on 4 vCPUs (AMD EPYC).", "r²SCAN single point, 3 runs (22 atoms): from 16 s (36 k-points, spin-polarised) to 27 s (150 k-points) on 4 vCPUs (AMD EPYC 9R45), summing to 63 s.", "r²SCAN relaxation, 2 runs (22 atoms): 8 s (24 k-points, 8 steps) and 38 s (36 k-points, 10 steps) on 16 vCPUs.", "r²SCAN single point with band energies, 2 runs (22 atoms, 36 k-points): 14 s (bands at 53 k-points) and 41 s (bands at 156 k-points) on 16 vCPUs (Intel Xeon).", "Together these used 32 vCPU-minutes."]}}